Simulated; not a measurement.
{"formula": "TiCoPdSn", "space_group": "F-43m", "property": "relaxed structure and formation energy", "method": {"name": "r²SCAN", "program": "dft", "known_error": "On magnetic metals in our tests, it missed measured formation enthalpies by 0.08 eV per atom and volumes by 2% on average. Its competing phases and elements may have used any of our builds. Put on one zero, their energies agreed within 0.13 meV per atom in nine of ten, but about one magnetic run in fifty ended in another state."}, "notes": ["A learned potential took the relaxation's first steps, and DFT finished it. No distortion of lower symmetry was looked for, except any that an order of spins or orbitals brings, so the crystal may be unstable against one.", "The values with spin–orbit coupling rest on a further run, with no atom moved and the spins started along c. All the others leave it out.", "The hull is built from a list of measured and predicted phases of these elements, in the same method. Most of those were relaxed by a learned potential and then loosely by DFT, which in a few left the potential's cell as it was.", "In our tests the cohesive energies of 22 transition metals missed by 0.4 eV per atom on average, and a compound carries its elements' errors in proportion.", "The states at the Fermi level are averaged over about 0.1 eV.", "Our list of phases has no other structure of this formula, so none was compared.", "r²SCAN puts the magnetic metals Cr, Fe and Co too low in energy beside many of their compounds, so one that has been made can seem unstable, most of all where that element is among its competing phases. In our tests, the formation energies of CoSb, Co₂P, Zr₂Co, HfCo₂, FeGe, FeSi and Cr₃Si lay about 0.1 to 0.2 eV per atom above measured ones, but those of Pt's alloys with Cr or Fe (CrPt₃, FePt, FePt₃ and Fe₃Pt) lay about as far below. r²SCAN puts grey tin, the reference for Sn, about 0.1 eV per atom too far below white tin, the metal (against the real difference in Mehl et al., arXiv:2010.07168). So a metal's formation energy can be about 0.1 eV too high for each Sn atom, as our fit to measured intermetallics also finds, with a wide scatter. That changes its energy above the hull only where elemental Sn is a competing phase.", "r²SCAN can give a metal moments that are too large, or that the real one lacks, and can choose the wrong order."], "caution": "Some of these results are doubtful; see the notes after them.", "structure": {"cell": {"a": 6.285}, "sites": [["Ti", "4a", 0, 0, 0], ["Co", "4c", 0.25, 0.25, 0.25], ["Pd", "4d", 0.75, 0.75, 0.75], ["Sn", "4b", 0.5, 0.5, 0.5]], "relaxed_in": "r²SCAN", "before_relaxation": {"source": "a calculated one from the Alexandria database", "space_group": "F-43m", "cell": {"a": 6.292}, "sites": [["Ti", "4a", 0, 0, 0], ["Co", "4c", 0.25, 0.25, 0.25], ["Pd", "4d", 0.75, 0.75, 0.75], ["Sn", "4b", 0.5, 0.5, 0.5]]}}, "values": {"formation_energy_eV_per_atom": -0.405, "energy_above_hull_meV_per_atom": 97, "cohesive_energy_eV_per_atom": 4.6, "band_gap_eV": 0.0, "states_at_fermi_level_per_eV_per_atom": 0.49, "unenhanced_sommerfeld_coefficient_mJ_per_K2_per_mol_of_atoms": 1.16, "density_g_per_cm3": 8.88, "volume_Å3_per_atom": 15.52, "magnetic_order": "antiferromagnetic", "kind_of_order_is_decided_in_this_method": true, "net_moment_μB_per_formula_unit": 0.0, "formation_energy_with_spin_orbit_eV_per_atom": -0.403, "band_gap_with_spin_orbit_eV": 0.0, "states_at_fermi_level_with_spin_orbit_per_eV_per_atom": 0.5, "dimensions_of_bonding": 3, "is_polar": false, "nearest_neighbours_Å": {"Co–Sn": 2.72, "Ti–Pd": 2.72}, "neighbours": {"Ti": "4 Pd at 2.72 Å, 4 Co at 2.72 Å and 6 Sn at 3.14 Å", "Co": "4 Sn at 2.72 Å, 4 Ti at 2.72 Å and 6 Pd at 3.14 Å", "Pd": "4 Ti at 2.72 Å, 4 Sn at 2.72 Å and 6 Co at 3.14 Å", "Sn": "4 Co at 2.72 Å, 4 Pd at 2.72 Å and 6 Ti at 3.14 Å"}, "lowest_mixture_of_other_formulas": [{"formula": "Co2TiSn", "space_group": "Fm-3m", "share_of_atoms": 0.5, "formation_energy_eV_per_atom": -0.373, "structure_is_from": "the Materials Project"}, {"formula": "TiPd3Sn", "space_group": "Cmcm", "share_of_atoms": 0.312, "formation_energy_eV_per_atom": -0.63, "structure_is_from": "Alexandria"}, {"formula": "TiPdSn", "space_group": "F-43m", "share_of_atoms": 0.188, "formation_energy_eV_per_atom": -0.635, "structure_is_from": "the Materials Project"}], "energy_above_that_mixture_meV_per_atom": 97}, "notes_on_the_results": {"notes": ["The formation energy is relative to ω-Ti (lower in r²SCAN than its usual form), ferromagnetic fcc Co (lower in r²SCAN than its usual form), fcc Pd (ferromagnetic in r²SCAN, unlike the real metal; the moments lower that metal by about 10 meV per Pd atom) and grey Sn.", "In its magnetic order, a distortion shifts atoms by up to 0.01 Å, which is averaged out in the structure that is given."]}, "run_times": {"relaxation_and_ground_state": ["The learned potential PET-OMat, first guess at the structure, which DFT may not use (4 atoms): 7 s on 4 vCPUs (AMD EPYC).", "r²SCAN single point, 7 runs: from 7 s (4 atoms, 9×9×9 k-mesh, light settings) to 44 s (8 atoms, 512 k-points, spin-polarised, light settings) on 4 vCPUs (Intel Xeon), summing to 2.4 min.", "r²SCAN single point, 2 runs (spin-polarised): 16 s (8 atoms, 864 k-points) and 27 s (16 atoms, 256 k-points, light settings) on 16 vCPUs (Intel Xeon).", "r²SCAN relaxation (4 atoms, 9×9×9 k-mesh, spin-polarised, 5 steps): 25 s on 4 vCPUs (Intel Xeon).", "r²SCAN relaxation, 2 runs (spin-polarised): 10 s (4 atoms, 15×15×15 k-mesh, 2 steps) and 19 s (8 atoms, 338 k-points, 5 steps) on 16 vCPUs (Intel Xeon).", "r²SCAN single point with band energies (8 atoms, 864 k-points, bands at 180 k-points, spin-polarised): 23 s on 16 vCPUs (Intel Xeon).", "r²SCAN single point with density of states (8 atoms, 196 k-points, 1,568-point k-mesh for the density of states, spin-polarised): 25 s on 16 vCPUs (Intel Xeon).", "r²SCAN+SOC single point with density of states (8 atoms, 196 k-points, 1,568-point k-mesh for the density of states): 1.8 min on 16 vCPUs (Intel Xeon).", "Together these used 72 vCPU-minutes."]}}